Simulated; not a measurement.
{"series": "Scattering at the faces of NiSi (MnP type), with one adsorbed H in the cell", "what_changes": "the face", "about": "These values are gathered from the members' own records, and the series may have further members that aren't given here. A pair of members is compared in the methods that have both. The methods disagree on it if two put it in opposite orders, each by more than any stated margin, and it's otherwise too close to tell if one is within that margin. Signs are counted likewise. A percentage is null where the mean size is within the margin. Agreement between methods doesn't show that they're right.", "quantities": [{"quantity": "the defect's cross-section, in Å²", "methods_and_checks": ["Plane-wave PAW DFT in the DFT code gave the probabilities with which the face reflects each Bloch state at the Fermi level of a half-infinite crystal into each other one. Boltzmann's equation then gave what that costs a current along the face, with the crystal's own band velocities and one mean free path for all states. Nothing is fitted. Structures were relaxed in r²SCAN (with rVV10 under a sheet), in cells about 1 nm wide, but for steps and ordered layers. A learned potential first relaxed any defects and roughness, and annealed or melted any cover that was laid at random, which may have ordered. All methods share those structures. Faces and their endings were chosen by their geometry, and not by their energies. drift_lost is 0 for a face that keeps every electron's velocity along it, and 1 for a diffuse one, and it passes 1 where electrons are turned back. One minus it is the specularity that gives a thick film the same resistivity under Fuchs' boundary condition on this crystal's own Fermi surface. That isn't the one that the free-electron formula would fit, nor the share that keeps its wavevector. The added resistivity times the thickness is for one such face on a film that is much thicker than the mean free path, and doesn't depend on that path. Both are means over the current's directions in the face, unless one is named. A point defect's cross-section is the rise in drift_lost over the flat bare face's, times the area for each defect. The atoms are frozen. Left out are roughness on scales beyond the cell, any conduction by surface states or by a covering layer itself, collisions while an electron lingers at the face, and a thin film's own quantised bands. This method missed its lab check. The main method differed from 14 measured rises in resistivity of thin single-crystal films, of 6 elemental metals, by a factor of 1.8 on average (all too low), with a guessed roughness or cover and the other face diffuse. In the one magnet it was over fourfold too low. It differed from 12 measured effects of covering or roughening a face by a factor of 2.0 on average, and on differences between one metal's covers did hardly better than predicting none. Nearly all of those measurements are from one laboratory. No compound has a firm check. Earlier calculations of scattering at faces missed too. For adsorbates in eight small cells, a cutoff of 570 eV, a thicker slab and a denser self-consistent mesh each moved drift_lost by at most 1.5%, four times the summed k-points by at most 3% (but one bare face's by 7%), and a deeper and finer relaxation by at most 6%. Cells 1.5 times as wide moved it by at most 3% for four rough faces and by +13% for an oxidised one, and raised four lone adsorbates' cross-sections by 0 to 23%. A smearing of 0.2 eV can itself change a face's reflections. Quantum wave packets, in tight-binding models fitted to DFT, were run on wide unrelaxed films 4 to 10 nm thick, with a lifetime of 15 fs. Their rise over the bulk's resistivity was the following multiple of this model's for the same finite film: 1.07 to 1.4 for rough Cu(111) and Cu(100), 1.4 to 1.6 for rough Rh(111), 1.6 to 2.4 for rough Mo(100), 0.8 to 0.9 for flat Cu(111), 1.2 to 1.3 for flat Rh(111), and 1.6 to 1.9 for flat Mo(100). On flat Cu(100) they gave a rise of 2 to 4%, where this model gives under 0.5%."], "members": [{"member": "NiSi(001), ending in Si that lies 0.59 Å above the next layer, of Ni", "note": "It has one in each 103 Å². In this cell the flat bare face is reconstructed, with its outermost atoms 0.31 Å rms off the crystal's period. It may differ in another cell or when warm. Its own record has a further doubt.", "r²SCAN": 5.3, "PBEsol": 5.3, "LAK": 5.2}, {"member": "NiSi(010)", "note": "It has one in each 114 Å².", "r²SCAN": 26.3, "PBEsol": 25.2, "LAK": 25.6}], "agreement": {"margin": 1.5, "all methods": {"on_each_member's_sign": {"agree": 2, "disagree": 0}, "on_each_pair's_order": {"agree": 1, "disagree": 0}}, "PBEsol against r²SCAN": {"on_each_member's_sign": {"agree": 2, "disagree": 0}, "on_each_pair's_order": {"agree": 1, "disagree": 0}, "mean_difference": -0.55, "mean_absolute_difference_as_percent_of_the_mean_size": 3.5, "mean_absolute_difference_in_changes_between_members_as_percent_of_their_mean_size": 5.2}, "LAK against r²SCAN": {"on_each_member's_sign": {"agree": 2, "disagree": 0}, "on_each_pair's_order": {"agree": 1, "disagree": 0}, "mean_difference": -0.4, "mean_absolute_difference_as_percent_of_the_mean_size": 2.5, "mean_absolute_difference_in_changes_between_members_as_percent_of_their_mean_size": 2.9}}}, {"quantity": "the rise in resistivity times thickness for one defect on each nm², in µΩ cm nm", "methods_and_checks": ["Plane-wave PAW DFT in the DFT code gave the probabilities with which the face reflects each Bloch state at the Fermi level of a half-infinite crystal into each other one. Boltzmann's equation then gave what that costs a current along the face, with the crystal's own band velocities and one mean free path for all states. Nothing is fitted. Structures were relaxed in r²SCAN (with rVV10 under a sheet), in cells about 1 nm wide, but for steps and ordered layers. A learned potential first relaxed any defects and roughness, and annealed or melted any cover that was laid at random, which may have ordered. All methods share those structures. Faces and their endings were chosen by their geometry, and not by their energies. drift_lost is 0 for a face that keeps every electron's velocity along it, and 1 for a diffuse one, and it passes 1 where electrons are turned back. One minus it is the specularity that gives a thick film the same resistivity under Fuchs' boundary condition on this crystal's own Fermi surface. That isn't the one that the free-electron formula would fit, nor the share that keeps its wavevector. The added resistivity times the thickness is for one such face on a film that is much thicker than the mean free path, and doesn't depend on that path. Both are means over the current's directions in the face, unless one is named. A point defect's cross-section is the rise in drift_lost over the flat bare face's, times the area for each defect. The atoms are frozen. Left out are roughness on scales beyond the cell, any conduction by surface states or by a covering layer itself, collisions while an electron lingers at the face, and a thin film's own quantised bands. This method missed its lab check. The main method differed from 14 measured rises in resistivity of thin single-crystal films, of 6 elemental metals, by a factor of 1.8 on average (all too low), with a guessed roughness or cover and the other face diffuse. In the one magnet it was over fourfold too low. It differed from 12 measured effects of covering or roughening a face by a factor of 2.0 on average, and on differences between one metal's covers did hardly better than predicting none. Nearly all of those measurements are from one laboratory. No compound has a firm check. Earlier calculations of scattering at faces missed too. For adsorbates in eight small cells, a cutoff of 570 eV, a thicker slab and a denser self-consistent mesh each moved drift_lost by at most 1.5%, four times the summed k-points by at most 3% (but one bare face's by 7%), and a deeper and finer relaxation by at most 6%. Cells 1.5 times as wide moved it by at most 3% for four rough faces and by +13% for an oxidised one, and raised four lone adsorbates' cross-sections by 0 to 23%. A smearing of 0.2 eV can itself change a face's reflections. Quantum wave packets, in tight-binding models fitted to DFT, were run on wide unrelaxed films 4 to 10 nm thick, with a lifetime of 15 fs. Their rise over the bulk's resistivity was the following multiple of this model's for the same finite film: 1.07 to 1.4 for rough Cu(111) and Cu(100), 1.4 to 1.6 for rough Rh(111), 1.6 to 2.4 for rough Mo(100), 0.8 to 0.9 for flat Cu(111), 1.2 to 1.3 for flat Rh(111), and 1.6 to 1.9 for flat Mo(100). On flat Cu(100) they gave a rise of 2 to 4%, where this model gives under 0.5%."], "members": [{"member": "NiSi(001), ending in Si that lies 0.59 Å above the next layer, of Ni", "note": "It has one in each 103 Å². In this cell the flat bare face is reconstructed, with its outermost atoms 0.31 Å rms off the crystal's period. It may differ in another cell or when warm. Its own record has a further doubt.", "r²SCAN": 0.94, "PBEsol": 0.92, "LAK": 0.93}, {"member": "NiSi(010)", "note": "It has one in each 114 Å².", "r²SCAN": 5.71, "PBEsol": 5.47, "LAK": 5.56}], "agreement": {"margin": 0.2, "all methods": {"on_each_member's_sign": {"agree": 2, "disagree": 0}, "on_each_pair's_order": {"agree": 1, "disagree": 0}}, "PBEsol against r²SCAN": {"on_each_member's_sign": {"agree": 2, "disagree": 0}, "on_each_pair's_order": {"agree": 1, "disagree": 0}, "mean_difference": -0.13, "mean_absolute_difference_as_percent_of_the_mean_size": 3.9, "mean_absolute_difference_in_changes_between_members_as_percent_of_their_mean_size": 4.6}, "LAK against r²SCAN": {"on_each_member's_sign": {"agree": 2, "disagree": 0}, "on_each_pair's_order": {"agree": 1, "disagree": 0}, "mean_difference": -0.08, "mean_absolute_difference_as_percent_of_the_mean_size": 2.4, "mean_absolute_difference_in_changes_between_members_as_percent_of_their_mean_size": 2.9}}}]}